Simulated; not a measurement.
{"material": "amorphous SiO₂/largely crystalline HfO₂ with an oxide layer of 50% W and 50% Zr", "family": "dipole layers between amorphous silica and largely crystalline hafnia", "design": {"dopant": "W", "codopant": "Zr", "share": 50}, "added_cations_1e14_per_cm2": {"W": 3.63, "Zr": 3.63}, "method": "Learned potentials made this structure. NEP89 quenched the two films, and PET-MAD relaxed them, and then, with every mass set to 25 u, melted the middle of the stack at 5000 K, held it at 3200 K for 4.5 ps, cooled it to 1400 K in 9 ps and then to 100 K, and relaxed it. r²SCAN at 500 eV (PAW, Γ point, dipole correction) then relaxed it for up to 12 steps, towards 0.12 eV/Å. Atoms tagged 0 stayed where the potentials put them, and those tagged 2 moved as one body. The undoped stacks' and crystalline oxides' values were calculated beforehand in the DFT code, with the same PAW files. A threshold shift is the vacuum step of a blank, which is the same stack with a layer of HfO₂, less this stack's.", "check_against_measurements": "This method missed its check: for six elements, differences between mean shifts were 0.32 V off, where 0.25 was allowed and predicting no change gives 0.44. That supports a large change's direction, and not its size. The other quantities are unchecked. No measured shift was compared for W. No measured shift was compared for Zr.", "limits": "There is no silicon channel, gate metal or fixed charge, and the layer was put at the interface by hand. The potentials have no explicit long-range electrostatics. PET-MAD's energies favour large dipoles more than r²SCAN's do, so it probably exaggerates differences between layers. The slab's free faces can set its gap. The melt's height is fixed by an assumed volume for each oxide, which the added thickness mostly repeats.", "note": "This is one small glass. Its step scatters from glass to glass by 0.6 to 1.2 V, depending on the layer, so only the mean of many is a prediction. A state's shares are as the DFT code divides it among the atoms, and another division would give other shares.", "zero_of_the_shifts": "The blank only adds HfO₂ to HfO₂, which should shift nothing, yet its vacuum step lies 0.26 ± 0.05 V from that of the stack with no layer, for an unknown cause. So the zero of these shifts is unsure by about that much, and those from the blank were mostly more negative than the measured ones. This layer's mean shift is negative from the blank and positive from the stack with no layer, so the calculation doesn't show which way it moves a threshold.", "threshold_shift_of_all_cells_V": {"mean": -0.053, "standard_error": 0.065, "cells": 128, "mean_from_the_stack_with_no_layer": 0.211}, "r2SCAN": {"vacuum_step_hafnia_less_silica_eV": -2.628, "slab_gap_eV": 3.515, "highest_filled_state_shares": {"O": 0.96, "Si": 0.01, "Hf": 0.01, "Zr": 0.02, "W": 0.0}, "lowest_empty_state_shares": {"O": 0.4, "Si": 0.01, "Hf": 0.06, "Zr": 0.01, "W": 0.52}, "threshold_shift_V": 0.684, "largest_force_left_eV_per_angstrom": 0.116, "dopants": {"W": {"effective_coordination_number": 4.16, "oxygen_bond_angstrom": 1.819, "share_of_its_oxygens_on_Si": 0.22, "share_of_its_oxygens_on_Hf": 0.33}, "Zr": {"effective_coordination_number": 5.3, "oxygen_bond_angstrom": 2.086, "share_of_its_oxygens_on_Si": 0.32, "share_of_its_oxygens_on_Hf": 0.45}}, "Si_O_Si_bridges": 43, "oxygens_on_one_Si": 10, "O_O_bonds": 0}, "structure_from_the_learned_potentials": {"cell_angstrom": [10.5, 10.5, 30.0], "elements": "O O O O O Si Si O Si Si Si Si O O O O O O Si O O O Si O Si Si O Si Si O O O O O O Si O O O O Si O O O O Si Si Si O O O Si Si Si O O O O O O O Si O O O Si O O Si Si O O Hf Hf O Hf Hf O Hf O O O O O Hf O O O O Hf O O Hf Hf Hf Hf Hf O Hf O O Hf Hf O O O O O O O O Hf O O Hf O Hf O O O O O Hf O O Hf O O O O O Hf O O O O Hf O Hf O O O Hf O O O O Zr W O Zr O O W O O Zr O W O O O O O O O O O O O W Zr", "tags": "1110001010101101001111000100110001011100111010110101001111011100011100002121211222111211111221211111222121112222222222212111111221222111211212221111111111111111111111111111", "positions_angstrom": [[6.22, 5.464, 11.431], [1.201, 7.878, 9.626], [10.261, 8.434, 12.376], [3.056, 2.138, 5.274], [9.836, 2.84, 7.567], [6.588, 8.017, 8.524], [9.086, 8.164, 11.293], [6.633, 6.939, 7.319], [2.748, 8.235, 9.324], [5.746, 5.693, 6.831], [6.094, 4.112, 12.3], [9.728, 3.36, 6.012], [8.944, 9.609, 10.556], [10.032, 4.715, 13.413], [7.892, 8.933, 8.369], [2.483, 1.958, 11.509], [4.562, 0.267, 6.441], [6.863, 2.815, 7.507], [6.375, 7.059, 11.527], [0.353, 0.527, 12.066], [2.474, 3.263, 17.153], [6.34, 7.478, 9.98], [1.737, 2.535, 6.108], [1.404, 1.349, 7.184], [3.181, 6.99, 6.687], [0.364, 6.507, 9.842], [0.522, 5.616, 8.516], [4.098, 9.515, 7.308], [10.395, 9.886, 13.116], [6.048, 9.887, 14.481], [2.936, 9.624, 8.46], [5.341, 8.984, 8.197], [10.031, 4.957, 6.138], [3.556, 9.704, 13.072], [1.696, 6.51, 6.286], [0.9, 1.74, 11.184], [3.452, 8.33, 10.756], [0.593, 6.184, 15.219], [3.284, 7.019, 8.322], [5.412, 4.876, 8.193], [3.134, 2.952, 12.623], [0.662, 1.486, 9.626], [5.252, 7.738, 12.44], [1.871, 3.975, 6.876], [4.592, 3.473, 12.203], [6.883, 3.196, 5.912], [0.57, 4.445, 12.208], [9.974, 5.05, 15.015], [3.531, 8.483, 6.185], [0.061, 3.087, 11.497], [0.426, 2.668, 5.152], [3.71, 8.254, 12.367], [5.512, 3.273, 8.307], [0.095, 1.511, 8.139], [9.368, 7.03, 10.167], [7.776, 7.66, 12.104], [2.074, 4.175, 12.744], [0.757, 5.629, 11.131], [6.562, 4.777, 5.783], [7.542, 1.0, 9.635], [7.144, 3.039, 11.62], [8.453, 10.239, 9.145], [9.449, 0.382, 8.042], [4.343, 6.039, 6.107], [8.344, 2.953, 5.304], [6.619, 1.808, 10.69], [5.506, 2.556, 9.755], [2.759, 7.206, 13.148], [0.892, 5.282, 6.978], [4.426, 1.811, 6.065], [4.299, 2.592, 7.488], [5.72, 2.302, 5.217], [7.495, 1.87, 24.418], [0.496, 8.269, 20.671], [2.242, 0.726, 24.837], [9.144, 0.298, 19.201], [3.994, 1.876, 24.418], [5.718, 9.574, 21.043], [0.571, 3.092, 20.643], [2.239, 5.98, 24.846], [0.492, 3.13, 22.839], [9.242, 8.419, 24.787], [1.262, 1.976, 18.915], [7.347, 7.001, 19.094], [2.344, 0.396, 19.7], [5.747, 0.726, 24.841], [2.187, 4.337, 21.124], [3.944, 4.441, 19.279], [2.239, 9.531, 21.222], [9.326, 5.795, 19.23], [9.124, 6.965, 17.539], [0.49, 5.655, 23.031], [3.99, 7.13, 24.415], [4.457, 7.515, 17.048], [9.243, 9.787, 23.309], [3.841, 3.072, 20.729], [7.512, 8.124, 20.803], [9.346, 4.288, 21.153], [7.713, 3.019, 20.645], [8.758, 9.68, 17.152], [9.24, 5.978, 24.848], [0.491, 1.872, 24.418], [5.743, 9.791, 23.312], [2.296, 7.036, 20.795], [5.742, 5.982, 24.845], [0.514, 9.879, 19.298], [5.748, 6.923, 21.049], [2.691, 6.358, 17.185], [7.494, 0.404, 23.02], [5.741, 3.168, 24.792], [9.243, 3.164, 24.801], [2.241, 9.793, 23.309], [2.239, 8.421, 24.781], [0.491, 8.381, 22.828], [7.493, 7.127, 24.418], [0.491, 0.408, 23.023], [9.242, 4.537, 23.326], [7.501, 3.127, 22.839], [5.738, 8.422, 24.787], [0.557, 6.962, 19.123], [3.993, 8.382, 22.829], [0.027, 3.722, 15.919], [2.262, 5.789, 19.065], [7.108, 1.857, 14.371], [0.949, 9.839, 14.303], [5.674, 10.444, 19.197], [3.16, 8.599, 15.821], [7.497, 8.376, 22.831], [3.991, 5.654, 23.032], [5.312, 3.546, 16.2], [3.995, 0.408, 23.025], [5.742, 4.542, 23.323], [2.244, 3.167, 24.793], [4.262, 1.454, 19.571], [9.244, 7.011, 20.85], [5.783, 3.91, 21.08], [0.49, 7.129, 24.415], [1.157, 1.155, 16.176], [3.981, 8.12, 20.734], [9.241, 0.721, 24.839], [9.223, 9.543, 21.152], [7.494, 5.654, 23.031], [2.239, 4.54, 23.322], [3.994, 3.13, 22.836], [7.109, 1.411, 19.526], [7.155, 7.583, 15.881], [9.448, 1.797, 20.554], [5.765, 5.518, 19.45], [7.799, 8.204, 17.409], [6.373, 4.536, 13.802], [2.565, 6.427, 14.969], [3.24, 2.091, 14.033], [4.166, 6.95, 19.08], [0.592, 2.465, 17.134], [6.259, 0.668, 11.838], [4.723, 6.563, 15.284], [2.831, 10.282, 14.82], [5.844, 8.977, 17.68], [3.7, 2.934, 15.828], [0.438, 4.417, 18.963], [3.767, 9.502, 19.168], [8.842, 10.249, 13.57], [7.609, 9.438, 19.247], [3.11, 4.463, 14.971], [2.202, 1.777, 21.154], [9.524, 1.797, 17.771], [8.468, 5.219, 15.525], [7.638, 4.429, 19.226], [3.826, 1.102, 16.182], [5.769, 5.856, 17.465], [7.081, 0.374, 13.536], [6.449, 5.421, 15.546]]}, "structure_after_r2SCAN": {"cell_angstrom": [10.5, 10.5, 30.0], "elements": "O O O O O Si Si O Si Si Si Si O O O O O O Si O O O Si O Si Si O Si Si O O O O O O Si O O O O Si O O O O Si Si Si O O O Si Si Si O O O O O O O Si O O O Si O O Si Si O O Hf Hf O Hf Hf O Hf O O O O O Hf O O O O Hf O O Hf Hf Hf Hf Hf O Hf O O Hf Hf O O O O O O O O Hf O O Hf O Hf O O O O O Hf O O Hf O O O O O Hf O O O O Hf O Hf O O O Hf O O O O Zr W O Zr O O W O O Zr O W O O O O O O O O O O O W Zr", "tags": "1110001010101101001111000100110001011100111010110101001111011100011100002121211222111211111221211111222121112222222222212111111221222111211212221111111111111111111111111111", "positions_angstrom": [[6.436, 5.493, 11.44], [1.212, 7.903, 9.61], [10.371, 8.501, 12.416], [3.056, 2.138, 5.274], [9.836, 2.84, 7.567], [6.588, 8.017, 8.524], [9.201, 8.209, 11.331], [6.633, 6.939, 7.319], [2.764, 8.239, 9.323], [5.746, 5.693, 6.831], [6.32, 4.137, 12.295], [9.728, 3.36, 6.012], [9.044, 9.618, 10.537], [10.342, 4.854, 13.46], [7.892, 8.933, 8.369], [2.652, 2.031, 11.465], [4.562, 0.267, 6.441], [6.863, 2.815, 7.507], [6.498, 7.093, 11.527], [0.562, 0.535, 12.024], [2.942, 3.329, 17.105], [6.387, 7.488, 9.986], [1.737, 2.535, 6.108], [1.404, 1.349, 7.184], [3.181, 6.99, 6.687], [0.429, 6.506, 9.846], [0.522, 5.616, 8.516], [4.098, 9.515, 7.308], [10.574, 9.963, 13.127], [6.251, 9.827, 14.443], [2.936, 9.624, 8.46], [5.341, 8.984, 8.197], [10.031, 4.957, 6.138], [3.71, 9.752, 13.04], [1.696, 6.51, 6.286], [1.056, 1.791, 11.169], [3.465, 8.32, 10.762], [1.011, 6.161, 15.364], [3.284, 7.019, 8.322], [5.412, 4.876, 8.193], [3.338, 2.99, 12.599], [0.682, 1.569, 9.628], [5.34, 7.738, 12.408], [1.871, 3.975, 6.876], [4.814, 3.508, 12.233], [6.883, 3.196, 5.912], [0.81, 4.505, 12.22], [10.362, 5.077, 15.072], [3.531, 8.483, 6.185], [0.247, 3.126, 11.598], [0.426, 2.668, 5.152], [3.819, 8.286, 12.352], [5.512, 3.273, 8.307], [0.095, 1.511, 8.139], [9.45, 7.001, 10.274], [7.859, 7.761, 12.125], [2.315, 4.238, 12.742], [0.959, 5.647, 11.099], [6.562, 4.777, 5.783], [7.55, 0.967, 9.625], [7.303, 3.035, 11.567], [8.477, 10.221, 9.144], [9.449, 0.382, 8.042], [4.343, 6.039, 6.107], [8.344, 2.953, 5.304], [6.677, 1.815, 10.679], [5.548, 2.569, 9.769], [2.929, 7.264, 13.237], [0.892, 5.282, 6.978], [4.426, 1.811, 6.065], [4.299, 2.592, 7.488], [5.72, 2.302, 5.217], [8.128, 2.006, 24.416], [1.116, 8.372, 20.672], [2.875, 0.863, 24.835], [9.755, 0.399, 19.276], [4.627, 2.013, 24.415], [6.32, 9.703, 21.032], [1.177, 3.208, 20.638], [2.872, 6.116, 24.843], [1.125, 3.266, 22.836], [9.875, 8.556, 24.784], [1.806, 2.057, 18.922], [7.938, 7.125, 19.094], [2.96, 0.523, 19.694], [6.38, 0.862, 24.838], [2.807, 4.472, 21.095], [4.564, 4.532, 19.253], [2.884, 9.672, 21.22], [9.926, 5.915, 19.21], [9.702, 7.005, 17.52], [1.122, 5.792, 23.028], [4.623, 7.266, 24.413], [4.936, 7.674, 17.036], [9.876, 9.924, 23.306], [4.476, 3.193, 20.714], [8.114, 8.251, 20.793], [9.97, 4.419, 21.159], [8.323, 3.154, 20.651], [9.334, 9.706, 17.1], [9.873, 6.114, 24.846], [1.124, 2.009, 24.416], [6.376, 9.927, 23.31], [2.904, 7.17, 20.839], [6.375, 6.118, 24.842], [1.125, 9.973, 19.322], [6.354, 7.048, 21.046], [3.241, 6.428, 17.226], [8.127, 0.541, 23.018], [6.374, 3.305, 24.79], [9.876, 3.301, 24.798], [2.874, 9.93, 23.306], [2.872, 8.557, 24.779], [1.124, 8.518, 22.826], [8.126, 7.263, 24.415], [1.124, 0.544, 23.02], [9.875, 4.673, 23.323], [8.134, 3.264, 22.837], [6.371, 8.559, 24.785], [1.176, 7.053, 19.145], [4.626, 8.518, 22.827], [0.435, 3.705, 15.894], [2.874, 5.887, 19.127], [7.123, 1.871, 14.373], [1.154, 9.935, 14.305], [6.299, 10.559, 19.174], [3.525, 8.693, 15.856], [8.13, 8.513, 22.828], [4.624, 5.791, 23.03], [5.73, 3.64, 16.234], [4.628, 0.544, 23.022], [6.375, 4.679, 23.32], [2.877, 3.304, 24.79], [4.879, 1.563, 19.578], [9.849, 7.153, 20.836], [6.399, 4.051, 21.083], [1.123, 7.265, 24.412], [1.616, 1.18, 16.232], [4.595, 8.254, 20.731], [9.874, 0.858, 24.836], [9.837, 9.68, 21.165], [8.127, 5.79, 23.029], [2.872, 4.677, 23.319], [4.627, 3.266, 22.833], [7.704, 1.528, 19.596], [7.767, 7.67, 15.799], [10.055, 1.923, 20.593], [6.371, 5.658, 19.422], [8.361, 8.254, 17.342], [6.695, 4.568, 13.784], [2.959, 6.478, 15.052], [3.462, 2.144, 14.015], [4.731, 7.061, 19.098], [1.08, 2.535, 17.151], [6.344, 0.693, 11.86], [5.187, 6.714, 15.305], [3.073, 10.34, 14.806], [6.445, 9.041, 17.676], [4.145, 3.002, 15.765], [1.014, 4.498, 18.946], [4.38, 9.618, 19.138], [9.03, 10.405, 13.561], [8.215, 9.572, 19.253], [3.595, 4.543, 14.892], [2.828, 1.913, 21.139], [10.027, 1.889, 17.835], [8.855, 5.21, 15.595], [8.24, 4.549, 19.227], [4.265, 1.177, 16.069], [6.323, 6.026, 17.455], [7.221, 0.397, 13.521], [6.848, 5.462, 15.523]]}, "run_times": ["melt and quench of 2 cells with the learned potential PET-MAD, 64 runs (172 atoms): 2,809 to 6,011 s each on 4 vCPUs (AMD EPYC, Intel Xeon).", "r²SCAN relaxation, 128 runs (172 atoms): 131 to 934 s each on 16 vCPUs (AMD EPYC, Intel Xeon).", "HSE06 single point, 4 runs (172 atoms): 763 to 1,164 s each on 16 vCPUs (Intel Xeon)."]}